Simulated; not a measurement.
{"formula": "SrAg5Te4", "space_group": "Immm", "property": "electric field gradients and quadrupole couplings", "method": {"name": "r²SCAN+rVV10", "program": "dft", "known_error": "In our tests on 74 crystals, 83 quadrupole couplings of various elements lay typically 10% from the measured ones, and within 25% four times in five, though small ones can be far off."}, "notes": ["The gradients are for atoms at rest. Vzz is the tensor's principal value of largest size. A coupling is the size of eQVzz/h, for the isotope's tabulated quadrupole moment Q (Stone, IAEA, INDC(NDS)-0833, 2021). A site's number counts its element's sites in the structure's order.", "Spin–orbit coupling is left out, which can move the gradients at and beside Te. In our tests it moved some heavy elements' by next to nothing, and Bi's in Bi₂Se₃ by over half."], "values": {"sites": {"Ag1": {"Vzz_1e21_V_per_m2": 11.7, "asymmetry": 0.16}, "Ag2": {"Vzz_1e21_V_per_m2": -2.61, "asymmetry": 0.35}, "Sr": {"Vzz_1e21_V_per_m2": -1.07, "asymmetry": 0.63, "Vzz_axis": "along a", "isotope": "87Sr", "quadrupole_coupling_size_MHz": 7.91, "highest_NQR_line_MHz": 1.28}, "Te1": {"Vzz_1e21_V_per_m2": -9.79, "asymmetry": 0.32}, "Te2": {"Vzz_1e21_V_per_m2": -29.8, "asymmetry": 0.16}}}, "structure": {"cell": {"a": 4.452, "b": 8.49, "c": 14.527}, "sites": [["Ag", "2a", 0, 0, 0], ["Ag", "8l", 0, 0.1893, 0.3168], ["Sr", "2d", 0.5, 0, 0.5], ["Te", "4h", 0, 0.284, 0.5], ["Te", "4j", 0.5, 0, 0.2642]], "relaxed_in": "r²SCAN+rVV10", "starting_structure": "a calculated one from the Alexandria database"}, "ground_state": {"method": "r²SCAN+rVV10", "program": "dft", "energy_above_hull_meV_per_atom": 94, "magnetic_order": "none"}, "notes_on_the_results": {"notes": ["At Ag1, Ag2, Te1 and Te2, a coarser mesh of k-points may change the gradient by up to a quarter, or by 0.04 × 10²¹ V/m² where it is small."]}, "run_times": {"this_property": ["r²SCAN+rVV10 single point with electric field gradients, 2 runs (10 atoms): 23 s (1,568 k-points) and 24 s (768 k-points) on 16 vCPUs."]}}